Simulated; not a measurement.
{"formula": "Ba3WO6", "space_group": "C2/m", "property": "spin–orbit splittings at the band edges", "method": {"name": "r²SCAN with spin–orbit coupling", "program": "dft", "known_error": "In our tests on 11 semiconductors with no atom heavier than tellurium, r²SCAN's split-off energies were typically 5% under the measured ones (in Carrier and Wei, arXiv:cond-mat/0403409), while its gaps are usually too narrow, and its spin splittings have had only one test against measurement (Sakano et al., arXiv:1205.3005)."}, "notes": ["The bands, and so the gap, were made self-consistent with spin–orbit coupling, with no atom moved.", "The crystal has an inversion, which with time reversal keeps every level twofold, so no band's spins are split.", "Coordinates of k are in the reciprocal axes of the conventional cell.", "The remaining notes are on the crystal's structure and ground state.", "In a wide-gap oxide of Ti, V, Nb, Ta, Mo or W, the gap in r²SCAN is typically 0 to 15% below the measured edge of absorption, by our tests."], "structure": {"cell": {"a": 10.536, "b": 6.11, "c": 6.317, "beta": 123.55}, "sites": [["Ba", "2a", 0, 0, 0], ["Ba", "4i", 0.2435, 0, 0.7283], ["W", "2d", 0, 0.5, 0.5], ["O", "4i", 0.2951, 0, 0.1988], ["O", "8j", 0.0583, 0.2774, 0.3519]], "relaxed_in": "r²SCAN", "starting_structure": "a calculated one from the Alexandria database"}, "values": {"r²SCAN_gap_without_the_coupling_eV": 3.05, "r²SCAN_gap_with_the_coupling_eV": 3.03, "valence_top_at": "zone-boundary point k = (0, 0, 0.5)", "conduction_bottom_at": "zone-boundary point k = (1, 0, 0)", "valence_spin_splitting_meV": 0, "valence_spin_splitting_coefficient_α_eV_Å": 0, "conduction_spin_splitting_meV": 0, "conduction_spin_splitting_coefficient_α_eV_Å": 0}, "ground_state": {"method": "r²SCAN", "program": "dft", "energy_above_hull_meV_per_atom": 30, "magnetic_order": "none"}, "notes_on_the_results": {"notes": ["Without the coupling, neither edge is a threefold level that lies clear of the other bands, so no split-off energy is given.", "The remaining notes are on the crystal's structure and ground state.", "The crystal lies 30 meV per atom above another structure of this formula, one built by analogy with a form of Sr₃WO₆, in space group P1."]}, "run_times": {"this_property": ["r²SCAN+SOC single point with band energies (10 atoms, 48 k-points, with a search for the band edges over many further k-points): 9 s on 16 vCPUs (AMD EPYC)."]}}